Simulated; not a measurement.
{"formula": "La6Zr8F47", "space_group": "C2", "property": "magnetic ground state among collinear orders", "method": {"name": "r²SCAN", "program": "dft", "known_error": "On oxides and halides that come out as metals without a U in our tests, it told rightly whether a magnet has a net moment or is an antiferromagnet in 25 of 44, and gave moments to 32 of 38 that have no magnetic order. Its competing phases and elements may have used any of our builds. Put on one zero, their energies agreed within 0.13 meV per atom in nine of ten, but about one magnetic run in fifty ended in another state."}, "notes": ["The moments are spins alone, and a site's is that within a sphere whose radius is about 0.4 of its atom's shortest bond.", "A label such as La4 counts that element's sites, in the structure's order.", "Without a U, r²SCAN can turn an insulating oxide or halide with moments into a metal.", "r²SCAN can give a metal moments that are too large, or that the real one lacks, and can choose the wrong order."], "caution": "Some of these results are doubtful; see the notes after them.", "structure": {"cell": {"a": 17.54, "b": 12.499, "c": 12.111, "beta": 133.8}, "sites": [["La", "2a", 0, 0, 0], ["La", "2b", 0, 0.7314, 0.5], ["La", "4c", 0.131, 0.3628, 0.8802], ["La", "4c", 0.2531, 0.0995, 0.6295], ["Zr", "4c", 0.0737, 0.6934, 0.9149], ["Zr", "4c", 0.0706, 0.0351, 0.7427], ["Zr", "4c", 0.1736, 0.2969, 0.2584], ["Zr", "4c", 0.1743, 0.4359, 0.5841], ["F", "2a", 0, 0.6764, 0], ["F", "4c", 0.0258, 0.3296, 0.1641], ["F", "4c", 0.0236, 0.401, 0.39], ["F", "4c", 0.0321, 0.8894, 0.6475], ["F", "4c", 0.0424, 0.8518, 0.9177], ["F", "4c", 0.0812, 0.681, 0.75], ["F", "4c", 0.0856, 0.0624, 0.9209], ["F", "4c", 0.0623, 0.1964, 0.7303], ["F", "4c", 0.0781, 0.5295, 0.901], ["F", "4c", 0.0864, 0.0386, 0.3822], ["F", "4c", 0.0883, 0.6649, 0.2784], ["F", "4c", 0.1185, 0.5886, 0.549], ["F", "4c", 0.1037, 0.1546, 0.1543], ["F", "4c", 0.1176, 0.0634, 0.6323], ["F", "4c", 0.1649, 0.9463, 0.2464], ["F", "4c", 0.1667, 0.809, 0.5958], ["F", "4c", 0.1831, 0.4409, 0.761], ["F", "4c", 0.1877, 0.2807, 0.1053], ["F", "4c", 0.167, 0.4528, 0.1963], ["F", "4c", 0.2002, 0.2733, 0.6296], ["F", "4c", 0.2138, 0.2082, 0.4315], ["F", "4c", 0.2015, 0.423, 0.4343], ["F", "4c", 0.2243, 0.7505, 0.0373], ["F", "4c", 0.2134, 0.9707, 0.9119]], "relaxed_in": "r²SCAN", "starting_structure": "a calculated one from the Materials Project"}, "values": {"magnetic_order": "antiferromagnetic", "kind_of_order_is_decided_in_this_method": false, "net_moment_μB_per_formula_unit": 0.0, "site_moments_μB": {"La4": [0.03, -0.03], "Zr1": [0.24, -0.24], "Zr4": [0.18, -0.18]}, "list_of_orders": [{"order": "the ground state's order (spins opposed in all of the Zr1–Zr1 pairs at 4.28 Å, all of the Zr4–Zr4 pairs at 4.93 Å, none of the Zr1–Zr4 pairs at 5.33 Å and none at 5.42 Å)", "energy_meV_per_magnetic_atom": -1.4}, {"order": "spins opposed in all of the Zr1–Zr1 pairs at 4.28 Å, all of the Zr4–Zr4 pairs at 4.93 Å, all of the Zr1–Zr4 pairs at 5.33 Å and all at 5.42 Å", "energy_meV_per_magnetic_atom": -1.3}, {"order": "parallel spins", "energy_meV_per_magnetic_atom": 0}]}, "ground_state": {"method": "r²SCAN", "program": "dft", "energy_above_hull_meV_per_atom": 89}, "notes_on_the_results": {"notes": ["By their coarse meshes of k-points, the list's energies can be several meV off.", "The crystal's relaxation moved far from the starting structure.", "The magnetic order is undecided, since the lowest states are too close to rank with confidence. One of them has a net moment of 3.0 μB per formula unit, and the values are for another. Spins are opposed in all of the Zr1–Zr1 pairs at 4.28 Å and in all of the Zr4–Zr4 pairs at 4.93 Å. The spins form alternating (001) layers, 1.5 to 2.9 Å apart. The pairs that F bridges at over 140° are Zr–F–Zr at 4.28 Å (169°), all opposed.", "This is the lowest state found from ten collinear starts. The list's distances and energies, per magnetic atom, are from rougher runs with fewer k-points, on the structure relaxed from parallel spins. With the full k-points, and relaxed only where that promised a gain, this state lies 1.4 meV per magnetic atom below parallel spins. Relaxing this order promised next to no gain, so its structure is the one to which the parallel start relaxed. The list leaves out further states, from +0.4 up. The atoms that count as magnetic here are half of the Zr.", "The ground state's Fermi level lies less than 0.1 eV above a gap of about 0.6 eV, with 1 electron between them for every 61 atoms, and less than 0.1 eV below a gap of about 0.6 eV, with 1 hole between them for every 61 atoms."]}}